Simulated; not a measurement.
{"subject": "A step of wet etching: the Si–H bond of Si–H on the dimer of a nine-atom cage cut from Si(100) and capped with H, attacked in water by H₂O₂, as an oxidant, with 3 further water molecules", "context": "The cluster is a free molecule that stands for one site of silicon, with no lattice to hold it. The etchant is met in peroxide baths. Clusters and etchants are crossed systematically, so this needn't be a workable etch, and one step's rate isn't a film's etch rate.", "cluster_smiles": "[SiH2]1[SiH]2[SiH2][SiH]3[SiH2][SiH]1[SiH2][Si:1]3([H:2])[SiH2]2", "etchant_smiles": "[OH:3][OH:4]", "numbered_atoms": "1 is the centre, 2 leaves it, and 3 or an atom like it attacks, and parts from 4. Protons on N, O, S and halogens are free to move, so the names are of the starting forms.", "total_charge": 0, "method": {"search": "A learned potential (OrbMol-v2), with a correction for the solvent that we fitted to DFT, searched at random for the complexes, intermediates and saddles, with protons passing directly or by way of the other molecules. It kept only paths on which the named etchant breaks the named bond, though a water may bind the centre too, and which leave the cluster's other bonds whole. So an attack by another of the molecules, on another bond or on a capping group may be faster. Most of that search ran on a quicker network that we taught to copy the potential, which then refined the lowest. A further search sought only a 1,2-shift, in which the oxidant's O binds one end of the bond, and the other end moves on to it as the oxidant splits. All structures are closed shells, so no path by way of radicals, or of the solid's own electrons and holes, was searched.", "structures_and_vibrations": "B3LYP-D4 in PySCF, in a C-PCM continuum of water with SMD's radii (but at least 2 Å for metals), then converged the lowest candidates, followed each saddle downhill to both its ends by relaxations in short steps, and gave the vibrations, by differences of its forces. Its basis is def2-SVP on H to F, and def2-TZVP on heavier atoms without the main groups' f functions, with diffuse functions on N, chalcogens and halogens. Every structure, vibration and energy here is from DFT or beyond. ", "energies": "Final energies are single points by PySCF, in the def2-TZVPD basis with density fitting, in SMD's continuum of water at 25 °C, with SMD18's radii for Br and I and at least 2 Å for each metal. Elements past Kr have def2's scalar-relativistic core potentials, and there is no other relativity, no spin–orbit coupling and no counterpoise correction. The second continuum is C-PCM, with 1.2 times the van der Waals radii (1.32 Å for H, and at least 2.4 Å for metals) and no surface tensions. The values in a vacuum are on the same structures. There most ions with two or more negative charges don't bind their last electrons, which only the basis holds in. CCSD(T) is a composite estimate of its basis limit in a vacuum, with ωB97M-V's solvation energy added: Hartree–Fock in quadruple zeta, MP2's correlation extrapolated from triple and quadruple zeta (both by PySCF), and Psi4's DLPNO-CCSD(T) less its local MP2 in triple zeta, with its normal cut-offs, but for a tight one on pairs and looser ones on triples. The bases are jun-cc-pV(n+d)Z for H, B to F and Al to Cl, cc-pwCVnZ for the d block, and aug-cc-pwCVnZ less its highest diffuse shell for the heavier p block, with core potentials from Cu on. The d block's outer cores and the heavier p block's d shells are correlated, and other cores are frozen. On 14 small reactions of ours, the local approximation was 0.014 eV (0.6% of their mean size) from canonical CCSD(T) on average, and at most 0.04 eV (3%), and bound every complex a little too weakly.", "charges_and_bond_orders": "Charges, Wiberg's bond orders (both in intrinsic atomic orbitals) and frontier levels are ωB97M-V's in SMD. Atoms are numbered by their lines in that point's own structure, and angles are in degrees.", "free_energies": "A free energy adds to each method's energy the zero-point and thermal terms of a rigid rotor and harmonic oscillator, with Grimme's free-rotor entropy for soft modes, at 1 mol/L. Each state is the lowest arrangement that was found for it, with no symmetry number or entropy of conformers, so values are for one bond. Changes of conformer and of hydrogen bonds, the moves of protons away from an intermediate's centre or within the reactants' and products' complexes, and a metal's uptake of water are all taken to be fast.", "barriers_and_rates": "The barrier is the largest rise in free energy along the path, from the separate reactants, their complex, or any intermediate that is reached before that rise's top. B3LYP-D4, with estimated thermal terms, judges which minima off the path are so reached. But where such a minimum seemed deep enough to raise the barrier, and its way in lay within about 30 kJ/mol of that top, ωB97M-V at 25 °C settles it for all methods. Every method's barrier is along the path that is lowest by ωB97M-V, which needn't be its own lowest. Rates are Eyring's, with no tunnelling or recrossing. The continuum is that of pure water at 25 °C at every temperature, which is a rough stand-in for a hot or concentrated bath, and its own entropy is counted in the energy. Bringing molecules together costs a gas's entropy here, so a barrier from the separate reactants probably grows too fast with temperature, by roughly 15 kJ/mol in 100 K, and these rates give no reliable activation energy."}, "known_errors": "These calculations missed their check against measurements, in every method. On 31 measured rates of molecules in water, ωB97M-V's barriers are 13 kJ/mol (17%) off on average, which is over a hundredfold in rate. It orders 49 of 53 clearly different pairs of molecules' rates rightly, but its differences are about as far off as the measured ones are large. Against 19 etch rates of Si, Ge and their compounds, each taken as one site's barrier, it's 27 kJ/mol (30%) off, and orders only 16 of 21 clear pairs rightly, so it doesn't predict selectivities. Its 22 activation energies are 30 kJ/mol (51%) too low on average. No molecule tested an oxidation, fluoride's attack on Si, or any bond of Si or Ge but Si–O, and nothing tested HfO₂, ZrO₂, a low-k film or any III–V compound but AlN. For Si–Si and Si–H bonds, ωB97M-V's barriers are 4 kJ/mol (5%) off on average against five etch rates of silicon, in baths with no oxidant. In our oxidations by peroxides, ωB97M-V is on average 14 kJ/mol (about 12% of the barrier) above CCSD(T) at 100 highest saddles whose O–O is over 1.7 Å, by up to 49, but on average level with it at 292 shorter ones. So a barrier with a long O–O is probably too high, and its choice between two mechanisms with unlike O–O lengths is unreliable. The products' complex is the lowest oxidised form that was found, which may lie further steps beyond the last saddle. In our own tests, three new searches in place of the one, with an earlier and less thorough way of following them up, moved 102 barriers by 4 kJ/mol (6%) on average, 13 of them by over 10, and by at most 26. Converging and vibrating the structures again in a triple-zeta basis on every atom moved 21 smaller cases' barriers by 1.2 kJ/mol (1.4%) on average, and by at most 4. The forces leave out the grid's response. Adding it, on a finer grid, moved 34 structures' free energies by 0.3 kJ/mol on average (0.4% of a typical barrier), and by at most 3.", "separate_reactants": {"about": "The zero of every level is the cluster alone at 1 mol/L, and the etchant together with its waters at 1 mol/L, each in the continuum.", "cluster": {"centre": "Si8", "centre's_charge": 0.04, "centre's_neighbours": [{"atoms": "Si8–H21", "group": "H, which leaves", "length_ang": 1.489, "bond_order": 0.96, "charge": -0.08}, {"atoms": "Si8–Si4", "group": "SiH(Si)(Si)", "length_ang": 2.376, "bond_order": 0.98, "charge": 0.05, "angle_from_the_leaving_atom": 114}, {"atoms": "Si8–Si7", "group": "SiH₂(Si)", "length_ang": 2.353, "bond_order": 0.99, "charge": 0.24, "angle_from_the_leaving_atom": 114}, {"atoms": "Si8–Si9", "group": "SiH₂(Si)", "length_ang": 2.353, "bond_order": 0.99, "charge": 0.24, "angle_from_the_leaving_atom": 114}], "highest_filled_eV": -8.945, "lowest_empty_eV": 0.28}, "etchant_with_its_waters": {"molecules": "H₂O₂ + 3 H₂O", "highest_filled_eV": -10.452}}, "mechanism": "oxidation in several steps", "lowest_path_found": [{"point": "the reactants' complex", "molecules": "Si₉H₁₄ + H₂O₂ + 3 H₂O", "free_energy_at_25_C_kJ_per_mol": {"ωB97M-V": 24.5, "PBE0-D3(BJ)": 26.1, "r²SCAN-D4": 25.4, "LC-ωPBE-D3(BJ)": 25.0, "ωB97M-V in C-PCM": 30.2}, "energy_without_thermal_terms_by_ωB97M-V_kJ_per_mol": -25.1, "centre": "Si8", "centre's_charge": 0.04, "centre's_neighbours": [{"atoms": "Si8–H9", "group": "H, which leaves", "length_ang": 1.488, "bond_order": 0.96, "charge": -0.08}, {"atoms": "Si8–Si4", "group": "SiH(Si)(Si)", "length_ang": 2.373, "bond_order": 0.98, "charge": 0.06, "angle_from_the_leaving_atom": 114}, {"atoms": "Si8–Si7", "group": "SiH₂(Si)", "length_ang": 2.354, "bond_order": 0.99, "charge": 0.24, "angle_from_the_leaving_atom": 114}, {"atoms": "Si8–Si10", "group": "SiH₂(Si)", "length_ang": 2.353, "bond_order": 0.99, "charge": 0.24, "angle_from_the_leaving_atom": 114}]}, {"point": "saddle 1", "what": "Between the two ends of its descents, Si8–O12 forms, H30 moves from O14 to O13 and H33 moves from O12 to O14.", "unstable_mode_per_cm": "80i", "that_mode_mostly_changes": ["Si8–O12"], "free_energy_at_25_C_kJ_per_mol": {"ωB97M-V": 111.1, "PBE0-D3(BJ)": 104.0, "r²SCAN-D4": 92.5, "LC-ωPBE-D3(BJ)": 114.6, "ωB97M-V in C-PCM": 119.4}, "energy_without_thermal_terms_by_ωB97M-V_kJ_per_mol": 59.5, "centre": "Si8", "centre's_charge": 0.25, "centre's_neighbours": [{"atoms": "Si8–H9", "group": "H, which leaves", "length_ang": 1.494, "bond_order": 0.91, "charge": -0.13}, {"atoms": "Si8–Si4", "group": "SiH(Si)(Si)", "length_ang": 2.483, "bond_order": 0.81, "charge": -0.07, "angle_from_the_leaving_atom": 95}, {"atoms": "Si8–Si7", "group": "SiH₂(Si)", "length_ang": 2.351, "bond_order": 0.97, "charge": 0.23, "angle_from_the_leaving_atom": 120}, {"atoms": "Si8–Si10", "group": "SiH₂(Si)", "length_ang": 2.359, "bond_order": 0.96, "charge": 0.2, "angle_from_the_leaving_atom": 125}, {"atoms": "Si8–O12", "group": "O(O)", "length_ang": 2.161, "bond_order": 0.22, "charge": -0.51, "hydrogen_bonds_accepted": 2, "angle_from_the_leaving_atom": 80}], "other_changing_bonds": [{"atoms": "O13–H30", "length_ang": 1.062, "bond_order": 0.59}, {"atoms": "O14–H30", "length_ang": 1.444, "bond_order": 0.24}]}, {"point": "intermediate 1", "what": "an adduct", "molecules": "Si₉H₁₅O₂⁻ + H₃O⁺ + 2 H₂O", "free_energy_at_25_C_kJ_per_mol": {"ωB97M-V": 105.7, "PBE0-D3(BJ)": 99.0, "r²SCAN-D4": 89.4, "LC-ωPBE-D3(BJ)": 112.7, "ωB97M-V in C-PCM": 115.7}, "energy_without_thermal_terms_by_ωB97M-V_kJ_per_mol": 51.6, "centre": "Si8", "centre's_charge": 0.36, "centre's_neighbours": [{"atoms": "Si8–H9", "group": "H, which leaves", "length_ang": 1.495, "bond_order": 0.89, "charge": -0.14}, {"atoms": "Si8–Si4", "group": "SiH(Si)(Si)", "length_ang": 2.378, "bond_order": 0.94, "charge": 0.01, "angle_from_the_leaving_atom": 122}, {"atoms": "Si8–Si7", "group": "SiH₂(Si)", "length_ang": 2.491, "bond_order": 0.78, "charge": 0.06, "angle_from_the_leaving_atom": 91}, {"atoms": "Si8–Si10", "group": "SiH₂(Si)", "length_ang": 2.369, "bond_order": 0.92, "charge": 0.19, "angle_from_the_leaving_atom": 129}, {"atoms": "Si8–O12", "group": "O(O)", "length_ang": 1.955, "bond_order": 0.32, "charge": -0.55, "hydrogen_bonds_accepted": 1, "angle_from_the_leaving_atom": 87}]}, {"point": "saddle 2", "what": "Between the two ends of its descents, H9–O11 forms, Si8–H9 breaks and O11–O12 breaks.", "unstable_mode_per_cm": "556i", "that_mode_mostly_changes": ["H9–O11", "O11–O12"], "free_energy_at_25_C_kJ_per_mol": {"ωB97M-V": 139.6, "PBE0-D3(BJ)": 126.0, "r²SCAN-D4": 95.5, "LC-ωPBE-D3(BJ)": 160.2, "ωB97M-V in C-PCM": 142.9}, "energy_without_thermal_terms_by_ωB97M-V_kJ_per_mol": 94.9, "centre": "Si8", "centre's_charge": 0.37, "centre's_neighbours": [{"atoms": "Si8–H9", "group": "H, which leaves", "length_ang": 1.55, "bond_order": 0.7, "charge": -0.1}, {"atoms": "Si8–Si4", "group": "SiH(Si)(Si)", "length_ang": 2.385, "bond_order": 0.93, "charge": -0.0, "angle_from_the_leaving_atom": 125}, {"atoms": "Si8–Si7", "group": "SiH₂(Si)", "length_ang": 2.364, "bond_order": 0.94, "charge": 0.19, "angle_from_the_leaving_atom": 127}, {"atoms": "Si8–Si10", "group": "SiH₂(Si)", "length_ang": 2.437, "bond_order": 0.83, "charge": 0.13, "angle_from_the_leaving_atom": 92}, {"atoms": "Si8–O11", "group": "O(O)", "length_ang": 1.85, "bond_order": 0.41, "charge": -0.53, "hydrogen_bonds_accepted": 1, "angle_from_the_leaving_atom": 64}], "other_changing_bonds": [{"atoms": "H9–O11", "length_ang": 1.82, "bond_order": 0.15}, {"atoms": "O11–O12", "length_ang": 1.649, "bond_order": 0.75}], "other_imaginary_modes_counted_as_real_per_cm": ["7i"]}, {"point": "the products' complex", "molecules": "Si₉H₁₄O + 4 H₂O", "free_energy_at_25_C_kJ_per_mol": {"ωB97M-V": -382.9, "PBE0-D3(BJ)": -383.4, "r²SCAN-D4": -384.3, "LC-ωPBE-D3(BJ)": -385.4, "ωB97M-V in C-PCM": -380.1}, "energy_without_thermal_terms_by_ωB97M-V_kJ_per_mol": -441.0, "centre": "Si8", "centre's_charge": 0.55, "centre's_neighbours": [{"atoms": "Si8–H9", "group": "H(O), which leaves", "length_ang": 2.305, "bond_order": 0, "charge": 0.39}, {"atoms": "Si8–Si4", "group": "SiH(Si)(Si)", "length_ang": 2.381, "bond_order": 0.94, "charge": 0.01}, {"atoms": "Si8–Si7", "group": "SiH₂(Si)", "length_ang": 2.36, "bond_order": 0.94, "charge": 0.2}, {"atoms": "Si8–Si10", "group": "SiH₂(Si)", "length_ang": 2.36, "bond_order": 0.95, "charge": 0.18}, {"atoms": "Si8–O12", "group": "OH", "length_ang": 1.669, "bond_order": 0.76, "charge": -0.88, "hydrogen_bonds_accepted": 1}]}], "barrier": {"at_25_C_kJ_per_mol": {"ωB97M-V": 139.6, "PBE0-D3(BJ)": 126.0, "r²SCAN-D4": 95.5, "LC-ωPBE-D3(BJ)": 160.2, "ωB97M-V in C-PCM": 142.9}, "range_over_the_methods_kJ_per_mol": 64.7, "that_range_as_percent_of_ωB97M-V's_barrier": 46, "by_ωB97M-V_it_runs": "from the separate reactants to saddle 2", "its_parts_by_ωB97M-V_kJ_per_mol": {"energy_in_a_vacuum": 62.4, "the_continuum": 32.5, "zero_point_energy": -5.4, "thermal_enthalpy": 2.2, "minus_T_times_entropy": 47.8}, "the_same_rise_by_the_structures'_B3LYP-D4_kJ_per_mol": 134.0}, "rates": [{"celsius": 25, "barrier_by_ωB97M-V_kJ_per_mol": 139.6, "log10_of_the_rate_per_second_with_1_mol_per_L_of_etchant": {"ωB97M-V": -11.7, "PBE0-D3(BJ)": -9.3, "r²SCAN-D4": -3.9, "LC-ωPBE-D3(BJ)": -15.3, "ωB97M-V in C-PCM": -12.2}, "log10_of_the_dilute_rate_constant_from_the_separate_reactants_by_ωB97M-V_L_per_mol_s": -11.7}, {"celsius": 80, "barrier_by_ωB97M-V_kJ_per_mol": 149.3, "log10_of_the_rate_per_second_with_1_mol_per_L_of_etchant": {"ωB97M-V": -9.2, "PBE0-D3(BJ)": -7.2, "r²SCAN-D4": -2.7, "LC-ωPBE-D3(BJ)": -12.3, "ωB97M-V in C-PCM": -9.7}}], "another_path": {"mechanism": "oxidation in one step", "points": ["the reactants' complex", {"point": "saddle 3", "what": "Between the two ends of its descents, Si8–O11 forms, H9–O11 forms, Si8–H9 breaks and O11–O12 breaks.", "unstable_mode_per_cm": "554i", "that_mode_mostly_changes": ["H9–O11", "O11–O12"], "free_energy_at_25_C_kJ_per_mol": {"ωB97M-V": 143.7, "PBE0-D3(BJ)": 130.3, "r²SCAN-D4": 100.2, "LC-ωPBE-D3(BJ)": 164.7, "ωB97M-V in C-PCM": 148.5}, "energy_without_thermal_terms_by_ωB97M-V_kJ_per_mol": 94.4, "centre": "Si8", "centre's_charge": 0.37, "centre's_neighbours": [{"atoms": "Si8–H9", "group": "H, which leaves", "length_ang": 1.549, "bond_order": 0.71, "charge": -0.1}, {"atoms": "Si8–Si4", "group": "SiH(Si)(Si)", "length_ang": 2.384, "bond_order": 0.93, "charge": 0.01, "angle_from_the_leaving_atom": 125}, {"atoms": "Si8–Si7", "group": "SiH₂(Si)", "length_ang": 2.364, "bond_order": 0.94, "charge": 0.18, "angle_from_the_leaving_atom": 126}, {"atoms": "Si8–Si10", "group": "SiH₂(Si)", "length_ang": 2.437, "bond_order": 0.83, "charge": 0.13, "angle_from_the_leaving_atom": 92}, {"atoms": "Si8–O11", "group": "O(O)", "length_ang": 1.855, "bond_order": 0.4, "charge": -0.53, "hydrogen_bonds_accepted": 1, "angle_from_the_leaving_atom": 64}], "other_changing_bonds": [{"atoms": "H9–O11", "length_ang": 1.819, "bond_order": 0.15}, {"atoms": "O11–O12", "length_ang": 1.648, "bond_order": 0.75}]}, "the products' complex"], "barrier_at_25_C_kJ_per_mol": {"ωB97M-V": 143.7, "PBE0-D3(BJ)": 130.3, "r²SCAN-D4": 100.2, "LC-ωPBE-D3(BJ)": 164.7, "ωB97M-V in C-PCM": 148.5}}, "rival_saddles": [{"between_the_same_states_as": "saddle 3", "point": "saddle 4", "what": "Between the two ends of its descents, Si8–O12 forms, H9–O12 forms, Si8–H9 breaks, O11–O12 breaks, H31 moves from O14 to O15, H33 moves from O13 to O11, H34 moves from O12 to O14 and H36 moves from O15 to O13.", "unstable_mode_per_cm": "858i", "that_mode_mostly_changes": ["H9–O12", "Si8–H9"], "free_energy_at_25_C_kJ_per_mol": {"ωB97M-V": 175.4, "PBE0-D3(BJ)": 137.0, "r²SCAN-D4": 94.3, "LC-ωPBE-D3(BJ)": 199.5, "ωB97M-V in C-PCM": 175.4}, "energy_without_thermal_terms_by_ωB97M-V_kJ_per_mol": 134.8, "centre": "Si8", "centre's_charge": 0.07, "centre's_neighbours": [{"atoms": "Si8–H9", "group": "H, which leaves", "length_ang": 1.636, "bond_order": 0.55, "charge": 0.08}, {"atoms": "Si8–Si4", "group": "SiH(Si)(Si)", "length_ang": 2.368, "bond_order": 0.97, "charge": 0.06, "angle_from_the_leaving_atom": 112}, {"atoms": "Si8–Si7", "group": "SiH₂(Si)", "length_ang": 2.347, "bond_order": 0.99, "charge": 0.26, "angle_from_the_leaving_atom": 112}, {"atoms": "Si8–Si10", "group": "SiH₂(Si)", "length_ang": 2.348, "bond_order": 0.98, "charge": 0.26, "angle_from_the_leaving_atom": 111}, {"atoms": "Si8–O12", "group": "OH(O)", "length_ang": 2.825, "bond_order": 0.14, "charge": -0.48, "hydrogen_bonds_accepted": 0, "angle_from_the_leaving_atom": 12}], "other_changing_bonds": [{"atoms": "H9–O12", "length_ang": 1.275, "bond_order": 0.36}, {"atoms": "O11–O12", "length_ang": 1.825, "bond_order": 0.57}]}], "net_reaction": {"about": "That bond's reaction with the neutral reagent, between separate molecules in the continuum with no explicit water, each at 1 mol/L but for water, which is pure. The path's own products may differ from these, as by taking up water. Against eight measured equilibria, ωB97M-V's net reactions are 28 kJ/mol (109%) too favourable for the four in which HF replaces a borate's OH, and 6 (47%) off on average for the rest.", "smiles": "OO + [SiH2]1[SiH]2[SiH2][SiH]3[SiH2][SiH]1[SiH2][SiH]3[SiH2]2 >> O + O[Si]12[SiH2][SiH]3[SiH2][SiH]([SiH2][SiH]1[SiH2]3)[SiH2]2", "free_energy_at_25_C_kJ_per_mol": {"ωB97M-V": -394.5, "PBE0-D3(BJ)": -389.0, "r²SCAN-D4": -391.5, "LC-ωPBE-D3(BJ)": -395.1, "CCSD(T)": -404.3, "ωB97M-V in C-PCM": -392.0}, "energy_without_thermal_terms_by_ωB97M-V_kJ_per_mol": -411.3}, "starts_in_the_search": 10594, "series": ["Si–H on cages cut from silicon, in which what changes is the site", "Si–H on the dimer of a nine-atom cage cut from Si(100) and capped with H with each etchant"], "structures_ang": {"the separate cluster": ["Si 0.179 0.973 -2.211", "Si -1.474 -0.580 -1.582", "Si -2.588 0.202 0.332", "Si -0.836 0.200 1.903", "Si 0.384 2.157 1.434", "Si 1.636 1.467 -0.430", "Si 2.528 -0.532 0.420", "Si 0.584 -1.581 1.232", "Si -0.446 -2.489 -0.679", "H 0.963 0.425 -3.353", "H -0.476 2.228 -2.677", "H -2.379 -0.870 -2.729", "H -3.673 -0.747 0.709", "H -3.185 1.555 0.165", "H -1.294 0.101 3.315", "H 1.299 2.521 2.551", "H -0.507 3.316 1.160", "H 2.668 2.452 -0.860", "H 3.221 -1.360 -0.605", "H 3.495 -0.233 1.513", "H 0.843 -2.577 2.307", "H 0.540 -3.127 -1.593", "H -1.480 -3.500 -0.323"], "the reactants' complex": ["Si 0.840 1.800 -3.326", "Si 0.673 1.980 -0.984", "Si -1.590 1.849 -0.369", "Si -2.105 -0.348 -1.032", "Si -2.437 -0.183 -3.357", "Si -0.219 -0.144 -4.128", "Si 0.604 -2.030 -2.994", "Si -0.080 -1.561 -0.791", "H -0.198 -2.771 0.068", "Si 1.510 0.002 -0.038", "O -1.472 -0.967 2.327", "O -1.859 -0.228 3.507", "O 0.075 1.644 3.594", "O 2.154 -0.122 4.155", "O 0.662 -2.306 3.290", "H 2.278 1.778 -3.717", "H 0.220 2.994 -3.966", "H 1.358 3.215 -0.510", "H -2.438 2.848 -1.077", "H -1.745 2.063 1.095", "H -3.262 -0.948 -0.317", "H -3.218 1.029 -3.729", "H -3.140 -1.375 -3.907", "H -0.090 -0.228 -5.610", "H 2.078 -2.198 -3.102", "H -0.046 -3.257 -3.535", "H 1.569 0.111 1.441", "H 2.872 -0.336 -0.535", "H -0.704 -1.512 2.656", "H 2.961 0.029 3.636", "H -1.193 0.514 3.526", "H 0.229 2.027 2.717", "H 0.867 1.085 3.771", "H 2.449 -0.140 5.079", "H 1.255 -1.580 3.593", "H 1.141 -2.736 2.565"], "saddle 1": ["Si -1.262 -2.665 1.696", "Si -0.282 -2.815 -0.436", "Si 2.015 -3.234 -0.247", "Si 2.657 -1.233 0.810", "Si 2.215 -1.770 3.059", "Si -0.063 -1.225 3.117", "Si 0.082 0.912 2.156", "Si 1.153 0.604 0.086", "H 2.257 1.522 -0.328", "Si -0.159 -0.677 -1.398", "O 0.472 3.516 -0.186", "O -0.011 2.245 -0.703", "O -2.792 2.564 -3.010", "O -0.313 2.713 -3.250", "O -2.607 2.458 -0.537", "H -1.328 -4.025 2.305", "H -2.668 -2.184 1.563", "H -1.041 -3.784 -1.279", "H 2.345 -4.479 0.505", "H 2.584 -3.382 -1.618", "H 4.124 -0.995 0.616", "H 2.514 -3.181 3.438", "H 2.940 -0.891 4.024", "H -0.681 -1.225 4.475", "H 0.921 1.752 3.062", "H -1.241 1.586 2.040", "H 0.529 -0.797 -2.718", "H -1.500 -0.088 -1.662", "H 1.436 3.449 -0.324", "H -1.752 2.598 -3.226", "H -2.817 2.480 -1.941", "H -3.148 1.739 -3.385", "H -0.095 2.497 -2.282", "H 0.098 2.016 -3.785", "H -1.599 2.343 -0.497", "H -2.981 1.655 -0.141"], "intermediate 1": ["Si 0.777 -3.145 -2.262", "Si 0.390 -0.831 -2.408", "Si 1.726 0.206 -0.782", "Si 0.743 -0.556 1.217", "Si 1.597 -2.734 1.446", "Si 0.275 -3.904 -0.099", "Si -1.794 -3.001 0.547", "Si -1.573 -0.524 0.677", "H -2.633 -0.449 1.729", "Si -1.791 -0.323 -1.673", "O -1.452 1.983 2.026", "O -1.564 1.431 0.681", "O -0.936 3.432 -0.875", "O 0.867 3.334 2.406", "O 1.132 4.329 0.101", "H -0.080 -3.855 -3.257", "H 2.193 -3.439 -2.630", "H 0.664 -0.352 -3.795", "H 3.162 -0.181 -0.904", "H 1.659 1.688 -0.916", "H 1.130 0.328 2.356", "H 3.065 -2.783 1.190", "H 1.372 -3.285 2.815", "H 0.467 -5.384 -0.024", "H -2.882 -3.565 -0.321", "H -2.065 -3.596 1.902", "H -2.170 1.015 -2.220", "H -2.774 -1.299 -2.221", "H 0.013 2.839 2.300", "H -2.308 2.430 2.151", "H -0.818 3.102 -1.780", "H -1.178 2.626 -0.311", "H 1.530 2.656 2.609", "H 1.107 3.926 1.064", "H 1.907 3.948 -0.350", "H 0.238 3.934 -0.389"], "saddle 2": ["Si 1.058 -3.835 -1.158", "Si 0.513 -3.618 1.116", "Si 1.936 -2.020 2.078", "Si 1.238 -0.077 0.957", "Si 2.283 -0.224 -1.146", "Si 0.889 -1.759 -2.248", "Si -1.244 -0.861 -1.821", "Si -1.087 -0.212 0.447", "H -2.218 0.402 1.310", "Si -1.504 -2.435 1.354", "O -1.377 1.602 0.230", "O -0.439 2.420 -0.851", "O -0.967 3.173 2.521", "O -2.269 3.665 -2.191", "O 0.800 4.066 0.676", "H 2.440 -4.377 -1.307", "H 0.135 -4.810 -1.807", "H 0.581 -4.950 1.788", "H 1.681 -1.935 3.545", "H 3.389 -2.291 1.891", "H 1.618 1.176 1.672", "H 3.697 -0.689 -1.062", "H 2.281 1.081 -1.864", "H 1.197 -1.916 -3.699", "H -1.509 0.267 -2.761", "H -2.304 -1.883 -2.054", "H -1.803 -2.399 2.821", "H -2.650 -3.168 0.730", "H 0.303 3.852 1.507", "H 0.072 3.097 -0.264", "H -0.624 2.616 3.237", "H -1.197 2.544 1.799", "H -1.154 2.923 -1.375", "H -2.327 3.316 -3.095", "H 1.707 3.760 0.830", "H -3.145 3.500 -1.805"], "the products' complex": ["Si -1.640 -0.624 -3.631", "Si 0.182 -1.510 -2.437", "Si -0.584 -2.712 -0.569", "Si -1.635 -1.004 0.657", "Si -3.702 -0.647 -0.407", "Si -3.037 0.660 -2.242", "Si -1.772 2.294 -1.120", "Si -0.346 0.942 0.187", "H 1.118 2.099 1.540", "Si 1.318 0.221 -1.324", "O 2.394 -1.506 2.413", "O 0.219 1.652 1.588", "O 0.571 0.022 3.768", "O 2.634 2.683 1.390", "O 4.160 0.463 1.709", "H -1.131 0.221 -4.747", "H -2.430 -1.736 -4.233", "H 1.055 -2.306 -3.346", "H -1.498 -3.839 -0.896", "H 0.588 -3.257 0.175", "H -1.752 -1.295 2.113", "H -4.368 -1.922 -0.790", "H -4.635 0.127 0.458", "H -4.174 1.219 -3.027", "H -2.677 3.121 -0.270", "H -1.032 3.204 -2.035", "H 1.771 1.312 -2.230", "H 2.510 -0.339 -0.632", "H 1.947 -1.899 1.649", "H -0.269 -0.424 3.955", "H 1.685 -1.025 2.910", "H 0.367 0.651 3.034", "H 2.863 3.304 2.098", "H 3.231 1.898 1.522", "H 3.531 -0.274 1.922", "H 4.538 0.225 0.849"], "saddle 3": ["Si 1.555 -3.618 -1.131", "Si 0.931 -3.613 1.134", "Si 2.207 -1.999 2.261", "Si 1.407 -0.028 1.262", "Si 2.519 0.055 -0.810", "Si 1.267 -1.482 -2.069", "Si -0.934 -0.766 -1.648", "Si -0.887 -0.284 0.665", "H -2.093 0.182 1.518", "Si -1.171 -2.594 1.388", "O -1.303 1.521 0.573", "O -0.373 2.494 -0.378", "O 0.650 4.025 1.439", "O -2.140 3.679 -1.812", "O -3.846 2.001 -0.544", "H 2.975 -4.050 -1.275", "H 0.721 -4.602 -1.879", "H 1.075 -4.984 1.707", "H 1.904 -2.043 3.720", "H 3.681 -2.151 2.103", "H 1.676 1.189 2.082", "H 3.958 -0.318 -0.710", "H 2.448 1.409 -1.429", "H 1.629 -1.505 -3.517", "H -1.248 0.413 -2.506", "H -1.914 -1.835 -1.995", "H -1.518 -2.695 2.841", "H -2.241 -3.351 0.666", "H -3.016 1.729 -0.089", "H 0.025 3.126 0.315", "H 1.116 3.448 2.067", "H 1.335 4.619 1.091", "H -1.066 3.017 -0.934", "H -2.293 4.604 -1.561", "H -4.109 1.227 -1.066", "H -2.928 3.178 -1.479"], "saddle 4": ["Si -0.462 -1.765 3.840", "Si -2.145 -2.536 2.384", "Si -1.162 -3.791 0.657", "Si 0.164 -2.151 -0.393", "Si 2.078 -1.929 0.957", "Si 1.242 -0.600 2.706", "Si 0.252 1.147 1.482", "Si -1.033 -0.147 0.005", "H -1.360 0.656 -1.383", "Si -3.009 -0.740 1.126", "O -0.640 2.211 -3.962", "O -0.995 1.286 -2.430", "O 0.476 4.322 -2.736", "O 1.541 0.635 -2.094", "O 2.632 3.079 -1.639", "H 0.129 -2.936 4.547", "H -1.068 -0.872 4.866", "H -3.194 -3.267 3.147", "H -0.348 -4.935 1.148", "H -2.216 -4.313 -0.255", "H 0.431 -2.408 -1.832", "H 2.577 -3.252 1.418", "H 3.182 -1.222 0.252", "H 2.281 -0.139 3.668", "H -0.605 2.045 2.302", "H 1.276 1.959 0.777", "H -3.552 0.381 1.935", "H -4.058 -1.227 0.191", "H -1.575 2.358 -4.182", "H 1.962 0.233 -2.868", "H 2.020 1.491 -1.941", "H 0.695 4.984 -3.408", "H 0.028 3.579 -3.232", "H -0.016 1.038 -2.362", "H 2.596 3.221 -0.681", "H 1.874 3.605 -2.007"]}, "run_times": ["search by a learned potential (OrbMol-v2) plus a model of solvation, 2 runs (36 atoms): 411 to 721 s each on 32 vCPUs (Intel Xeon).", "convergence of saddles, with the descents to their ends, by B3LYP-D4 in C-PCM water, in PySCF, 4 runs (36 atoms): 1,481 to 5,014 s each on 16 vCPUs (AMD EPYC, Intel Xeon).", "relaxation of the lowest candidates by B3LYP-D4 in C-PCM water, in PySCF, 6 runs (23 to 36 atoms): 46 to 1,196 s each on 16 vCPUs (AMD EPYC).", "vibrations by B3LYP-D4 in C-PCM water, in PySCF, 16 runs (23 to 36 atoms): 396 to 1,359 s each on 32 vCPUs (AMD EPYC, Intel Xeon).", "def2-TZVPD single points in PySCF, in four functionals in SMD water, and in ωB97M-V also in C-PCM and a vacuum, 8 runs (36 atoms): 1,270 to 1,735 s each on 8 vCPUs (AMD EPYC, Intel Xeon).", "search by a learned potential (OrbMol-v2) plus a model of solvation, 4 runs (13 to 24 atoms): 33 to 167 s each on 16 vCPUs (AMD EPYC).", "relaxation of the lowest candidates by B3LYP-D4 in C-PCM water, in PySCF, 3 runs (3 to 13 atoms): 17 to 130 s each on 4 vCPUs (AMD EPYC).", "vibrations by B3LYP-D4 in C-PCM water, in PySCF, 3 runs (3 to 13 atoms): 7 to 184 s each on 4 vCPUs (AMD EPYC, Intel Xeon).", "search by a learned potential (OrbMol-v2) plus a model of solvation, 2 runs (3 to 4 atoms): 10 to 60 s each on 4 vCPUs (AMD EPYC).", "def2-TZVPD single points in PySCF, in four functionals in SMD water, and in ωB97M-V also in C-PCM and a vacuum, 5 runs (3 to 24 atoms): 18 to 795 s each on 4 vCPUs (AMD EPYC, Intel Xeon)."]}